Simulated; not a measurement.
{"formula": "WMo2Te2Se4", "space_group": "P3m1", "property": "piezoelectric response", "method": {"name": "r²SCAN+rVV10, from the Berry phases and stresses of strained cells, the Born charges and the vibrations at Γ, at 0 K, with the response to a field in r²SCAN", "program": "dft", "known_error": "In our tests of r²SCAN on three crystals like wurtzite, d₃₃ was 2 to 20% from the measured one, and a soft crystal's coefficients, or those whose electrons' and atoms' parts largely cancel, can be much further off."}, "notes": ["The coefficients are the independent ones of one domain, in Voigt's notation, with x along a and y in the plane of a and b. e is for a held strain, and d for a free crystal. Both change sign in the inverted crystal.", "The values leave out spin–orbit coupling.", "The remaining notes are on the crystal's structure and ground state.", "Without spin–orbit coupling, a narrow gap in r²SCAN+rVV10 of a compound of Sb, Te, Hg or Tl can be too wide as well as too narrow."], "caution": "Some of these results are doubtful; see the notes after them.", "values": {"largest_longitudinal_e_C_per_m2": null, "largest_longitudinal_d_pC_per_N": null, "largest_shear_d_pC_per_N": null, "size_of_hydrostatic_d_pC_per_N": null, "largest_longitudinal_g_mV_m_per_N": null, "largest_thickness_coupling_k2_percent": null, "largest_shear_thickness_coupling_k2_percent": null, "largest_clamped_film_e31f_C_per_m2": null, "largest_harvesting_figure_GPa": null, "e_C_per_m2": null, "d_pC_per_N": null}, "structure": {"cell": {"a": 3.375, "c": 20.874}, "sites": [["W", "1a", 0, 0, 0], ["Mo", "1a", 0, 0, 0.3411], ["Mo", "1b", "1/3", "2/3", 0.67], ["Te", "1a", 0, 0, 0.5809], ["Te", "1a", 0, 0, 0.759], ["Se", "1b", "1/3", "2/3", 0.0785], ["Se", "1b", "1/3", "2/3", 0.2628], ["Se", "1b", "1/3", "2/3", 0.4194], ["Se", "1b", "1/3", "2/3", 0.9214]], "relaxed_in": "r²SCAN+rVV10", "starting_structure": "a calculated one from the Alexandria database"}, "ground_state": {"method": "r²SCAN+rVV10", "program": "dft", "energy_above_hull_meV_per_atom": 39, "magnetic_order": "none"}, "notes_on_the_results": {"notes": ["No reliable coefficients were found. With the atoms free, the lowest eigenvalue of the elastic constants, which counts a shear's constant twice, is −185.1 GPa, and still −12.4 GPa with the vibrations and strains stiffened by their likely error, so in this method the structure is mechanically unstable. The lowest eigenvalue belongs to the strain ε₄, with x along a and y in the plane of a and b. What the strained cells gave in r²SCAN+rVV10 follows. Those numbers are for a cell that is held in this shape, and don't count as results. Elastic constants, with the atoms free and no field: C₁₁ = 167, C₁₂ = 37.4, C₁₃ = 9.0, C₃₃ = 41.0, C₄₄ = −92.5 and C₁₄ = 0.0 GPa. Piezoelectric stress coefficients, with x along a and y in the plane of a and b: e₁₅ = −0.01, e₂₂ = −0.06, e₃₁ = 0.00 and e₃₃ = −0.01 C/m².", "The lowest vibration at Γ, at 6 cm⁻¹, is too near zero to tell whether the crystal would distort."]}, "run_times": {"this_property": ["r²SCAN+rVV10 finite-difference Γ-point phonons with their ground state (9 atoms, 242 k-points): 3.9 min on 16 vCPUs (Intel Xeon).", "r²SCAN DFPT permittivity and Born charges with their ground state (9 atoms, 242 k-points, further k-points of its own for the field's response): 35 s on 16 vCPUs (AMD EPYC).", "r²SCAN+rVV10 single point with Berry-phase polarisation, 5 runs (9 atoms, 588 k-points): 19 to 55 s each on 16 vCPUs (Intel Xeon), summing to 3.2 min.", "Together these used 2.1 vCPU-hours."]}}